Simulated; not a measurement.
{"formula": "BaZnOSe", "space_group": "P6_3mc", "property": "Bader charges", "method": {"name": "r²SCAN, with Bader's analysis of the density", "program": "our DFT code", "known_error": "In our tests on over 100 crystals, our DFT code's and VASP's mean charges of an element differed by 0.01 e in the median, and by about 0.3 e at most, in perchlorates, where our DFT code's match a calculation with all the electrons."}, "notes": ["A Bader charge is not an oxidation state: in a salt it's usually smaller, and in an alloy it also counts how the atoms share the space.", "Our own script averages the atoms' charges, and gives any maximum of the density on a bond between two like atoms of a non-metal or metalloid to those atoms.", "The remaining notes are on the crystal's structure and ground state.", "The gap in r²SCAN is typically 20 to 30% too narrow, by our tests."], "structure": {"cell": {"a": 4.165, "c": 12.258}, "sites": [["Ba", "2b", "1/3", "2/3", 0], ["Zn", "2a", 0, 0, 0.2201], ["O", "2a", 0, 0, 0.0662], ["Se", "2b", "1/3", "2/3", 0.2908]], "relaxed_in": "r²SCAN", "starting_structure": "a calculated one, made by putting other elements into a structure from the Materials Project or the Crystallography Open Database and relaxing it with the learned potential PET-OMat"}, "values": {"mean_charges_e": {"Ba": 1.51, "Zn": 0.93, "O": -1.38, "Se": -1.07}, "mean_basin_volumes_Å3": {"Ba": 26.3, "Zn": 14.6, "O": 17.4, "Se": 33.9}}, "ground_state": {"method": "r²SCAN", "program": "our DFT code", "energy_above_hull_meV_per_atom": 38, "magnetic_order": "none"}, "run_times": {"this_property": ["Our DFT code, r²SCAN single point with Bader charges (8 atoms, 243 k-points): 16 s on 4 vCPUs (AMD EPYC)."]}}